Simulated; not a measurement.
{"formula": "Bi2Sb2Te3", "space_group": "R-3m", "property": "plasma frequency and Fermi velocity", "method": {"name": "r²SCAN+rVV10", "program": "The DFT code and BoltzTraP2 26.3.1", "known_error": "In our tests on 28 metals, its plasma frequencies missed the measured ones by 13% in the median and were mostly too high, most of all in the magnets Fe and FeSn, at 1.7 and 2.6 times the measured."}, "notes": ["The sums over the Fermi surface are at 300 K, without spin–orbit coupling. The plasma frequency is Drude's, unscreened. All electrons are taken to have one mean free path λ, which isn't calculated. Correlations that make electrons heavier are left out."], "caution": "Some of these results are doubtful; see the notes after them.", "values": {"plasma_frequency_eV": 1.01, "rms_fermi_velocity_1e5_m_per_s": 5.77, "resistivity_times_mean_free_path_1e-16_ohm_m2": 299, "lowest_plasma_frequency_eV": 0.62, "highest_plasma_frequency_eV": 1.16, "resistivity_times_mean_free_path_along_best_axis_1e-16_ohm_m2": 229, "resistivity_times_mean_free_path_along_worst_axis_1e-16_ohm_m2": 769}, "structure": {"cell": {"a": 4.372, "c": 42.358}, "sites": [["Bi", "6c", 0, 0, 0.1468], ["Sb", "6c", 0, 0, 0.2879], ["Te", "3a", 0, 0, 0], ["Te", "6c", 0, 0, 0.4181]], "relaxed_in": "r²SCAN+rVV10", "starting_structure": "a calculated one from the Materials Project"}, "ground_state": {"method": "r²SCAN+rVV10", "program": "dft", "energy_above_hull_meV_per_atom": 95, "magnetic_order": "none"}, "notes_on_the_results": {"notes": ["The plasma frequency is 1.16 eV in the ab plane and 0.62 along c, with a root mean square of 1.01. On their own k-mesh, these sums have 0.039 states per eV and atom at the Fermi level.", "The resistivity times λ is 229 × 10⁻¹⁶ Ω m² in the ab plane and 769 along c, with a harmonic mean of 299.", "A check of the slopes at some points suggests that the interpolation makes the plasma frequency about 6% too low.", "In this method it has few carriers, whose number rests on a slight overlap of the bands, so these figures are only rough.", "The remaining notes are on the crystal's structure and ground state.", "The ground state's bands, in r²SCAN+rVV10, touch or overlap only slightly, and that functional can close a real gap."]}, "run_times": {"this_property": ["r²SCAN+rVV10 single point with band energies (7 atoms, 98 k-points, bands at 48 k-points): 14 s on 4 vCPUs (AMD EPYC).", "r²SCAN+rVV10 single point with band energies, 20 runs (7 atoms, 98 k-points): from 7 s (bands at 111 k-points) to 57 s (bands at 2,397 k-points) on 16 vCPUs (AMD EPYC), summing to 11 min.", "BoltzTraP2, band interpolation and Boltzmann transport, 5 runs (7 atoms): from 2 s (4 bands, 48 irreducible k-points) to 17 s (5 bands, 1,909 irreducible k-points) on 4 vCPUs (AMD EPYC), summing to 33 s.", "BoltzTraP2, band interpolation and Boltzmann transport, 2 runs (7 atoms, 5 bands): 2.3 min (5,753 irreducible k-points) and 25 min (16,779 irreducible k-points) on 32 vCPUs.", "Together these used 18 vCPU-hours."]}}